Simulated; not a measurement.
{"formula": "HfVCu2Ge4", "space_group": "P4mm", "property": "Bader charges", "method": {"name": "r²SCAN, with Bader's analysis of the density", "program": "our DFT code", "known_error": "In our tests on over 100 crystals, our DFT code's and VASP's mean charges of an element differed by 0.01 e in the median, and by about 0.3 e at most, in perchlorates, where our DFT code's match a calculation with all the electrons."}, "notes": ["Sites are numbered by element in the order of the structure's list, and are given only where an element's atoms differ by 0.05 e or more.", "A Bader charge is not an oxidation state: in a salt it's usually smaller, and in an alloy it also counts how the atoms share the space.", "Our own script averages the atoms' charges, and gives any maximum of the density on a bond between two like atoms of a non-metal or metalloid to those atoms.", "Electrons between the atoms, as in an electride, count as an atom's unless the density has a maximum there.", "The values leave out spin–orbit coupling."], "caution": "The crystal's structure or ground state is in some doubt; see the notes after the results.", "structure": {"cell": {"a": 3.68, "c": 8.883}, "sites": [["Hf", "1a", 0, 0, 0], ["V", "1b", 0.5, 0.5, 0.4615], ["Cu", "2c", 0.5, 0, 0.722], ["Ge", "1a", 0, 0, 0.5403], ["Ge", "1b", 0.5, 0.5, 0.9062], ["Ge", "2c", 0.5, 0, 0.2451]], "relaxed_in": "r²SCAN", "starting_structure": "a calculated one from the Open Quantum Materials Database"}, "values": {"mean_charges_e": {"Hf": 1.54, "V": 1.01, "Cu": -0.13, "Ge": -0.58}, "charges_of_unlike_sites_e": {"Ge1": -0.51, "Ge2": -0.85, "Ge3": -0.47}, "mean_basin_volumes_Å3": {"Hf": 13.8, "V": 11.0, "Cu": 12.4, "Ge": 17.7}}, "ground_state": {"method": "r²SCAN", "program": "our DFT code", "energy_above_hull_meV_per_atom": 51, "magnetic_order": "ferromagnetic", "kind_of_order_is_decided_in_this_method": false}, "notes_on_the_results": {"notes": ["The remaining notes are on the crystal's structure and ground state.", "The magnetic order is undecided, since the lowest states are too close to rank with confidence. DFT often gives a metal weak moments that the real one lacks, so this one's may not be real."]}, "run_times": {"this_property": ["Our DFT code, r²SCAN single point with Bader charges (8 atoms, 784 k-points, spin-polarised): 2.8 min on 4 vCPUs (AMD EPYC)."]}}